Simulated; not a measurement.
{"formula": "Na3Sc2PuTe6", "space_group": "C2/m", "property": "effective masses", "method": {"name": "r²SCAN+rVV10 without spin–orbit coupling or phonons, as the bare bands' conductivity masses, averaged over each edge's carriers at 300 K", "program": "The DFT code and BoltzTraP2 26.3.1", "known_error": "We have no test on magnets or on bands as narrow as its electrons', whose masses depend strongly on the functional, and whose real carriers often hop as small polarons."}, "notes": ["A carrier's mass is the harmonic mean over directions.", "The distance to the next band is the least at one k-point, among the states within 0.1 eV of the edge.", "The masses are averaged over magnetic domains.", "The moments are held in their order, which a real crystal may have lost at 300 K. Another order, even of nearly the same energy, can halve or double a heavy mass.", "In reality an actinide's 5f bands are much changed by spin–orbit coupling and by correlation, which are left out, so the figures for any edge that is made of them are only a rough guide.", "The remaining notes are on the crystal's structure and ground state.", "A partly filled 5f shell has several states in r²SCAN, and a calculation can end in one that is up to 0.1 eV per atom above the lowest, with another gap and another ranking of the magnetic orders.", "With moments on an open 5f shell, the gap in r²SCAN+rVV10 was typically one to two thirds of HSE06's in our tests, both without spin–orbit coupling, which may narrow them.", "r²SCAN+rVV10 can choose the wrong magnetic order, or give one to a crystal that really has none."], "caution": "Some of these results are doubtful; see the notes after them.", "structure": {"cell": {"a": 7.457, "b": 13.005, "c": 7.791, "beta": 108.88}, "sites": [["Na", "2a", 0, 0, 0], ["Na", "4g", 0, 0.3398, 0], ["Sc", "4h", 0, 0.1677, 0.5], ["Pu", "2d", 0, 0.5, 0.5], ["Te", "4i", 0.2259, 0, 0.7271], ["Te", "8j", 0.2512, 0.3247, 0.7286]], "relaxed_in": "r²SCAN+rVV10", "starting_structure": "a calculated one from the Alexandria database"}, "values": {"electron_mass_mₑ": 11, "electron_masses_by_direction_mₑ": {"at 5° from a": 6.8, "along b": 11, "at 5° from the normal to the ab plane": 48}, "electron_density_of_states_mass_mₑ": 9.8, "effective_density_of_conduction_states_at_300_K_per_cm3": 7.7e+20, "distance_to_the_next_conduction_band_of_its_spin_eV": 0.02, "hole_mass_mₑ": 0.57, "hole_masses_by_direction_mₑ": {"along b": 0.28, "at 2° from a": 0.68, "at 2° from the normal to the ab plane": 4.3}, "hole_density_of_states_mass_mₑ": 0.82, "effective_density_of_valence_states_at_300_K_per_cm3": 1.9e+19, "distance_to_the_next_valence_band_of_its_spin_eV": 0.12}, "ground_state": {"method": "r²SCAN+rVV10", "program": "dft", "energy_above_hull_meV_per_atom": 7, "magnetic_order": "antiferromagnetic"}, "notes_on_the_results": {"notes": ["The gap of these bands, 0.71 eV, is well under HSE06's, 1.55, so a light band's mass is probably too light.", "The magnetic cell is twice as large as the crystal's primitive cell. That folds the bands, so the next band can be the same one, brought from another wavevector.", "The remaining notes are on the crystal's structure and ground state.", "The ground state's moments on plutonium are the spins alone, without the orbital moments that spin–orbit coupling brings. The real moments on plutonium, and their order, may be quite different, or they may vanish.", "The ground state's band edges weren't searched for again with spin–orbit coupling, so its gap with that may be too wide."]}, "run_times": {"this_property": ["r²SCAN+rVV10 single point with band energies, with its SCF unconverged, 6 runs (24 atoms, 72 k-points, spin-polarised): from 16 min to 31 min (both of those: bands at 320 k-points) on 16 vCPUs (Intel Xeon), summing to 2.3 h.", "r²SCAN+rVV10 single point with band energies, 6 runs (24 atoms, 72 k-points, spin-polarised): from 18 min (bands at 123 k-points) to 24 min (bands at 266 k-points) on 32 vCPUs (Intel Xeon), summing to 2.2 h.", "BoltzTraP2, band interpolation and Boltzmann transport (24 atoms, 16 bands, 692 irreducible k-points): 30 s on 4 vCPUs (AMD EPYC).", "Together these used 106 vCPU-hours."]}}